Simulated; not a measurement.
{"formula": "Pd5Cu4", "space_group": "I4/mmm", "property": "electron–phonon coupling and superconductivity", "method": {"name": "Harmonic phonons and their coupling to the electrons by linear response in r²SCAN, without spin–orbit coupling, and then the isotropic Eliashberg equations, with an assumed μ* of 0.13, the conventional value (arXiv:cond-mat/9604124), which we take at the phonons' root mean square energy", "program": "dft", "known_error": "In our tests on 39 superconductors it gave 0.3 to 5.5 times the measured transition temperature, and typically 1.3 times, on 20 its λ was typically 1.5 times the value inferred from experiment, and a few metals that hardly superconduct, or don't, got transitions of up to 12 K."}, "notes": ["The mesh of phonons stands for a supercell 11 Å wide. The electrons' smearing of 0.4 eV, with which the phonons were calculated, can hide a weak charge-density wave. For the sums over the Fermi surface, the phonons and their coupling were interpolated onto a much denser mesh.", "A transition temperature of zero means that none was found down to 0.1 K."], "caution": "Some of these results are doubtful; see the notes after them.", "values": {"electron_phonon_coupling_lambda": 0.14, "lambda_by_the_element_that_moves": {"Pd": 0.09, "Cu": 0.05}, "three_lowest_branches_share_of_lambda_percent": 28, "most_strongly_coupled_share_of_the_zone_that_gives_half_of_lambda_percent": 44, "superconducting_temperature_K": 0.0, "superconducting_temperature_at_other_mu_star_K": {"0.10": 0, "0.16": 0}, "superconducting_temperature_anisotropic_K": 0.0, "sommerfeld_coefficient_with_phonon_enhancement_mJ_per_K2_per_mol_of_formula_units": 15, "states_of_both_spins_at_fermi_level_per_eV_per_atom": 0.62, "plasma_energy_eV": 5.7, "root_mean_square_fermi_speed_1e6_m_per_s": 0.52, "coupling_weighted_logarithmic_mean_phonon_energy_meV": 13, "coupling_weighted_root_mean_square_phonon_energy_meV": 16, "lambda_times_mean_square_phonon_energy_meV2": 37, "phonon_energy_below_which_half_of_lambda_lies_meV": 14, "highest_phonon_energy_meV": 30}, "structure": {"cell": {"a": 8.117, "c": 3.691}, "sites": [["Pd", "2a", 0, 0, 0], ["Pd", "8i", 0.3271, 0, 0], ["Cu", "8h", 0.332, 0.332, 0]], "relaxed_in": "r²SCAN", "starting_structure": "a calculated one from the Alexandria database"}, "ground_state": {"method": "r²SCAN", "program": "dft", "energy_above_hull_meV_per_atom": 28, "magnetic_order": "none"}, "notes_on_the_results": {"notes": ["With an eighth of the points on the mesh for the Fermi surface, λ comes out 1% higher. The full mesh's density of states is within 3% of the converged one. The phonons' own mesh wasn't refined. The phonons were calculated directly at none of the wavevectors that would double the primitive cell, so an instability there could be missed."]}, "run_times": {"this_property": ["r²SCAN single point, 2 runs (9 atoms): 12 s (81 k-points) and 23 s (1,029 k-points) on 4 vCPUs (Intel Xeon).", "r²SCAN relaxation (9 atoms, 320 k-points, 3 steps): 30 s on 4 vCPUs (Intel Xeon).", "r²SCAN DFPT electron–phonon coupling with its ground state, Boltzmann resistivity and Eliashberg equations (9 atoms, 9×9×9 k-mesh, 3×3×3 q-mesh, 22×22×22 fine k- and q-mesh): 43 min on 60 vCPUs (AMD EPYC).", "Together these used 43 vCPU-hours."]}}